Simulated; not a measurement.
{"formula": "Nb4Ni5Sn5", "space_group": "I-4", "property": "effective masses", "method": {"name": "r²SCAN without spin–orbit coupling or phonons, as the bare bands' conductivity masses, averaged over each edge's carriers at 300 K", "program": "The DFT code and BoltzTraP2 26.3.1", "known_error": "We have no test on the edges of a gap that may lie between d levels, whose masses depend strongly on the functional."}, "notes": ["A carrier's mass is the harmonic mean over directions.", "The distance to the next band is the least at one k-point, among the states within 0.1 eV of the edge.", "Coordinates of k are in the reciprocal axes of the conventional cell.", "The remaining notes are on the crystal's structure and ground state.", "In an intermetallic compound, boride, carbide or silicide of a transition metal, the gap in r²SCAN can be too wide as well as too narrow."], "caution": "Some of these results are doubtful; see the notes after them.", "values": {"electron_mass_mₑ": 0.86, "electron_masses_by_direction_mₑ": {"in the ab plane": 0.84, "along c": 0.89}, "electron_density_of_states_mass_mₑ": 2.1, "effective_density_of_conduction_states_at_300_K_per_cm3": 7.8e+19, "conduction_bottom_at": "zone-boundary point k = (0.5, 0.5, 0)", "distance_to_the_next_conduction_band_eV": 0.07, "hole_mass_mₑ": 2.3, "hole_masses_by_direction_mₑ": {"in the ab plane": 5.0, "along c": 1.1}, "hole_density_of_states_mass_mₑ": 5.8, "effective_density_of_valence_states_at_300_K_per_cm3": 3.5e+20, "valence_top_at": "zone-boundary point k = (0.5, 0, 0.5)", "distance_to_the_next_valence_band_eV": 0.1}, "structure": {"cell": {"a": 9.359, "c": 5.948}, "sites": [["Nb", "8g", 0.098, 0.1994, 0.2544], ["Ni", "2a", 0, 0, 0], ["Ni", "8g", 0.1073, 0.7132, 0.4772], ["Sn", "2c", 0, 0.5, 0.25], ["Sn", "8g", 0.09, 0.2193, 0.7568]], "relaxed_in": "r²SCAN", "starting_structure": "a calculated one from the Open Quantum Materials Database"}, "ground_state": {"method": "r²SCAN", "program": "dft", "energy_above_hull_meV_per_atom": 0, "magnetic_order": "none"}, "notes_on_the_results": {"notes": ["HSE06 puts the conduction bottom at zone-boundary point k = (1, 0, 0), so the electrons' masses may differ from these."]}, "run_times": {"this_property": ["r²SCAN single point with band energies, 2 runs (14 atoms, 96 k-points): 22 s (bands at 12 k-points) and 27 s (bands at 42 k-points) on 4 vCPUs (AMD EPYC).", "r²SCAN single point with band energies, 4 runs (14 atoms, 96 k-points): from 27 s (bands at 264 k-points) to 75 s (bands at 320 k-points) on 16 vCPUs (AMD EPYC), summing to 3.1 min.", "BoltzTraP2, band interpolation and Boltzmann transport (14 atoms, 7 bands, 554 irreducible k-points): 16 s on 4 vCPUs (Intel Xeon).", "Together these used 54 vCPU-minutes."]}}